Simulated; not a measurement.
{"formula": "Cs2CrPu2S6", "space_group": "C2/m", "property": "relaxed structure and formation energy", "method": {"name": "r²SCAN+rVV10", "program": "dft", "known_error": "On compounds of Pa to Cm in our tests, with or without rVV10, it missed over 50 measured formation enthalpies by 0.07 to 0.08 eV per atom and 147 volumes by 2.2% on average."}, "notes": ["A learned potential took the relaxation's first steps, and DFT finished it. No distortion of lower symmetry was looked for, except any that an order of spins or orbitals brings, so the crystal may be unstable against one.", "The hull is built from a list of measured and predicted phases of these elements, in the same method. Most of those were relaxed by a learned potential and then loosely by DFT, which in a few left the potential's cell as it was.", "In our tests the cohesive energies of 22 transition metals missed by 0.4 eV per atom on average, and a compound carries its elements' errors in proportion.", "In our tests the cohesive energies of Th to Cm missed by up to 1 eV per atom.", "The density takes Pu's mass number as 244.", "The states at the Fermi level are averaged over about 0.1 eV.", "A label such as S1 counts that element's sites, in the structure's order.", "Our list of phases has no other structure of this formula, so none was compared.", "A partly filled 5f shell has several states in r²SCAN, and a calculation can end in one that is up to 0.1 eV per atom above the lowest, with another gap and another ranking of the magnetic orders.", "The moments on plutonium are the spins alone, without the orbital moment, which opposes the spin and is usually as large or larger. The real moments on plutonium, and their order, may be quite different, or they may vanish. With five 5f electrons plutonium's real moment is about 1 μB at most, and with six it is zero, so a larger spin here doesn't mean a larger real moment.", "Plutonium has no stable isotope, so this crystal is radioactive.", "Without a U, r²SCAN+rVV10 can turn an insulating sulfide or selenide with moments into a metal, as r²SCAN did GaV₄S₈ in our tests, though most such metals had no gap in HSE06 either.", "r²SCAN+rVV10 can give a metal moments that are too large, or that the real one lacks, and can choose the wrong order."], "caution": "Some of these results are doubtful; see the notes after them.", "structure": {"cell": {"a": 6.892, "b": 11.421, "c": 8.422, "beta": 105.39}, "sites": [["Cs", "4g", 0, 0.1737, 0], ["Cr", "2c", 0, 0, 0.5], ["Pu", "4h", 0, 0.3335, 0.5], ["S", "4i", 0.2399, 0, 0.3269], ["S", "8j", 0.2141, 0.1536, 0.6724]], "relaxed_in": "r²SCAN+rVV10", "before_relaxation": {"source": "a calculated one from the Alexandria database", "space_group": "C2/m", "cell": {"a": 6.768, "b": 11.584, "c": 8.533, "beta": 105.69}, "sites": [["Cs", "4g", 0, 0.1694, 0], ["Cr", "2c", 0, 0, 0.5], ["Pu", "4h", 0, 0.3331, 0.5], ["S", "4i", 0.2481, 0, 0.331], ["S", "8j", 0.2137, 0.1538, 0.6707]]}}, "values": {"formation_energy_eV_per_atom": -1.641, "energy_above_hull_meV_per_atom": 48, "cohesive_energy_eV_per_atom": 4.48, "band_gap_eV": 0.0, "states_at_fermi_level_per_eV_per_atom": 0.59, "unenhanced_sommerfeld_coefficient_mJ_per_K2_per_mol_of_atoms": 1.4, "density_g_per_cm3": 5.19, "volume_Å3_per_atom": 29.05, "magnetic_order": "ferromagnetic", "kind_of_order_is_decided_in_this_method": false, "net_moment_μB_per_formula_unit": 12.0, "dimensions_of_bonding": 3, "is_polar": false, "nearest_neighbours_Å": {"Cr–S": 2.48, "Pu–S": 2.71, "Cs–S": 3.44}, "neighbours": {"Cs": "6 S (2 at 3.44, 2 at 3.46 and 2 at 3.54 Å)", "Cr": "6 S (2 at 2.48 and 4 at 2.50 Å) [CrS₆ octahedron]", "Pu": "6 S (2 at 2.71, 2 at 2.74 and 2 at 2.75 Å) [PuS₆ octahedron, angles 78 to 98°]", "S1": "1 Cr at 2.48 Å, 2 Pu at 2.75 Å and 2 Cs at 3.44 Å", "S2": "1 Cr at 2.50 Å, 2 Pu at 2.71 and 2.74 Å and 2 Cs at 3.46 and 3.54 Å"}, "shortest_distances_of_other_pairs_Å": {"Pu–Pu": 3.8, "Cr–Pu": 3.81, "Cs–Cs": 3.86}, "lowest_mixture_of_other_formulas": [{"formula": "CsPuS2", "space_group": "P6_3/mmc", "share_of_atoms": 0.582, "formation_energy_eV_per_atom": -1.956, "structure_is_from": "Alexandria"}, {"formula": "CsCr5S8", "space_group": "C2/m", "share_of_atoms": 0.255, "formation_energy_eV_per_atom": -1.174, "structure_is_from": "the Materials Project"}, {"formula": "CsPu2S6", "space_group": "Immm", "share_of_atoms": 0.164, "formation_energy_eV_per_atom": -1.545, "structure_is_by_analogy": true}], "energy_above_that_mixture_meV_per_atom": 48}, "notes_on_the_results": {"notes": ["Through its 6 S, Cr shares edges with 6 Pu. Through its 6 S, Pu shares edges with 3 Cr and 3 Pu. That count leaves out Cs.", "The formation energy is relative to bcc Cs, antiferromagnetic bcc Cr, distorted δ-Pu (not its usual form, antiferromagnetic in r²SCAN+rVV10, unlike the real metal) and orthorhombic S₈.", "The magnetic order is undecided, since the lowest states are too close to rank with confidence.", "Any gap is under 0.05 eV. Its Fermi level lies about 0.1 eV above a gap of about 0.5 eV, with 1 electron between them for every 11 atoms. r²SCAN puts the filled 5f levels of plutonium too high and the empty ones too low, which can close a gap, and then makes its magnetic order unreliable.", "Its bands and formation energy have no values with spin–orbit coupling, since the run with it ended with other moments than the run without, which may or may not be the coupling's doing. Those runs have no gap, with the coupling or without it."]}, "run_times": {"relaxation_and_ground_state": ["The learned potential PET-OMat, first guess at the structure, which DFT may not use (11 atoms): 8 s on 4 vCPUs (AMD EPYC).", "r²SCAN+rVV10 single point (11 atoms, 30 k-points, spin-polarised): 2.5 min on 4 vCPUs (Intel Xeon).", "r²SCAN+rVV10 single point, 20 runs (spin-polarised): from 46 s (11 atoms, 96 k-points, light settings) to 3.8 min (44 atoms, 32 k-points, light settings) on 16 vCPUs, summing to 41 min.", "r²SCAN+rVV10 relaxation (11 atoms, 135 k-points, spin-polarised, 8 steps): 9.4 min on 16 vCPUs (Intel Xeon).", "r²SCAN+rVV10 single point with band energies, 2 runs (11 atoms, 288 k-points, spin-polarised): 3.8 min (bands at 26 k-points) and 4.0 min (bands at 217 k-points) on 16 vCPUs (Intel Xeon).", "r²SCAN+rVV10 single point with density of states (11 atoms, 63 k-points, 504-point k-mesh for the density of states, spin-polarised): 1.7 min on 16 vCPUs (Intel Xeon).", "r²SCAN+rVV10+SOC single point with density of states (11 atoms, 63 k-points, 504-point k-mesh for the density of states): 7.7 min on 16 vCPUs (Intel Xeon).", "Together these used 18 vCPU-hours."]}}